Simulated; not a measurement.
{"formula": "CoTiTe4", "space_group": "P2/m", "property": "one free layer's structure and bands, and the energy to peel it off the crystal", "method": {"name": "r²SCAN+rVV10", "program": "dft", "known_error": "In our tests its exfoliation energies lay within the wide scatter of measurements for three crystals and 35% under the one measurement for a fourth, and of gapless layers only graphene has been compared, whose work function it put 0.3 eV too low."}, "notes": ["Energies are for each Å² that the layer has in the crystal.", "The layer's values leave out spin–orbit coupling.", "The shortest contact between the crystal's layers is Te–Te.", "The layer was relaxed with about 14 Å of vacuum between its images, keeping its symmetry, and wasn't tested for distortions or unstable vibrations. Its cell is converged to about 0.3% by its stress, with any steps made between relaxations in fixed cells.", "The space group and the ground state are the bulk crystal's, as are the sizes of the errors in the later notes, though their warnings about the method hold for the layer too."], "values": {"exfoliation_energy_meV_per_Å2": 20.9, "exfoliation_energy_meV_per_atom": 83, "layer_band_gap_eV": 0.0, "layer_states_at_fermi_level_per_eV_per_atom": 0.36, "layer_work_function_eV": 5.01, "layer_magnetic_order": "none", "layer_thickness_between_outermost_nuclei_Å": 3.41, "layer_strain_when_freed_percent": {"least": -2.9, "greatest": -1.8}, "layer_spacing_in_the_crystal_Å": 6.37, "shortest_contact_between_layers_Å": 3.86}, "structure": {"free_layer": {"layer_group_in_its_standard_setting": "p2/m11", "cell": {"a": 3.683, "b": 6.196, "gamma": 90.0}, "columns": ["element", "x", "y", "height_Å"], "atoms": [["Co", 0.0, 0.0, 0.0], ["Ti", 0.5, 0.5, 0.0], ["Te", 0.0, 0.3207, -1.706], ["Te", 0.5, 0.8564, -1.583], ["Te", 0.5, 0.1436, 1.583], ["Te", 0.0, 0.6793, 1.706]], "relaxed_in": "r²SCAN+rVV10"}, "bulk_crystal": {"cell": {"a": 6.378, "b": 3.749, "c": 6.374, "beta": 90.93}, "sites": [["Co", "1a", 0, 0, 0], ["Ti", "1e", 0.5, 0.5, 0], ["Te", "2m", 0.3163, 0, 0.7407], ["Te", "2n", 0.1489, 0.5, 0.2357]], "relaxed_in": "r²SCAN+rVV10", "starting_structure": "a calculated one from the Alexandria database"}}, "ground_state": {"method": "r²SCAN+rVV10", "program": "dft", "energy_above_hull_meV_per_atom": 95, "magnetic_order": "none"}, "run_times": {"this_property": ["r²SCAN+rVV10 single point, 12 runs (6 atoms): from 14 s to 32 s (both of those: 1,485 k-points) on 16 vCPUs (AMD EPYC), summing to 4.4 min.", "r²SCAN+rVV10 single point, 2 runs (6 atoms, 135 k-points, cell with vacuum): 12 to 14 s each on 4 vCPUs (AMD EPYC).", "r²SCAN+rVV10 relaxation in a fixed cell, 5 runs (6 atoms, 135 k-points, cell with vacuum): from 10 s (4 steps) to 15 s (5 steps) on 16 vCPUs (AMD EPYC), summing to 62 s.", "r²SCAN+rVV10 single point with band energies (6 atoms, 135 k-points, bands at 168 k-points, cell with vacuum): 15 s on 16 vCPUs (AMD EPYC).", "Together these used 92 vCPU-minutes."]}}